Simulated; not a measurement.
{"material": "amorphous AlTaO₄ on Ge", "family": "amorphous insulators on silicon, germanium and other cubic channels", "design": {"channel": "Ge", "host": "Ta", "guest": "Al", "share": 0.5, "nitrogen": 0}, "what": "one cell of amorphous AlTaO₄", "formula": "Al18Ta18O72", "method": "Quenched from the melt with the learned potential PET-MAD, which also gave the vibrations, and relaxed with its cell in r²SCAN (our DFT code). The gap with vibrations is from one snapshot, so its difference from the gap at rest is noisy. A gap is at Γ. It passes over one filled level for every 20 anions, and up to as many empty ones that are spread over fewer than ten atoms. The optical permittivity is from r²SCAN in VASP.", "check_against_measurements": {"summary": "This method failed its check, against internal photoemission from one group on 12 channels and photoemission from seven groups on silicon. Between channels, a change in the insulator's conduction edge over the channel's valence edge was 0.68 eV off (root mean square), where 0.5 was allowed and predicting no change gives 0.70. A change of insulator was 0.69 eV off for electrons, against 0.64, and 0.87 for holes, against 0.92. Without silica, both were about twice as far off as predicting no change. Against internal photoemission, the conduction edges of insulators other than silica lay 0.5 eV too low on silicon, on average, and 0.5 eV too high on germanium. Barriers for holes were 0.7 eV too high on average, and Al₂O₃'s and HfO₂'s on silicon 0.9 to 2.3 eV too high. Nine of the alloy channels weren't compared, SiGe among them. The channel's gap, which the barrier for electrons subtracts, is unchecked, as are the density, the permittivity and the bonds.", "properties": {}}, "caveats": ["By our own rule, a cell is partly crystallised if its cations' strongest Bragg peak is over half a perfect crystal's. Glassy ones have 0.15 to 0.4 of it, and some lie between.", "The hybrid's gaps of these glasses can miss those of real films by about 2 eV either way. Silica's is 9.9 eV against a measured 8.9 (Afanas'ev and Stesmans, 2000)."], "quench_ps": 14.1, "partly_crystallised": false, "density_g_cm3": 5.511, "optical_permittivity_zz": 3.371, "gap_ev": {"r2scan": 3.947, "hse06": 5.092, "dielectric_dependent_pbe0": 6.317, "dielectric_dependent_pbe0_with_vibrations": 6.122}, "cations": {"Al": {"anions_around": 4.556, "median_bond_angstrom": 1.811}, "Ta": {"anions_around": 5.778, "median_bond_angstrom": 1.979}}, "largest_force_left_ev_angstrom": 0.009, "structure_from_learned_potential": {"lattice_angstrom": [[11.368, 0.0, 0.0], [0.0, 11.368, 0.0], [0.0, 0.0, 11.368]], "sites_fractional": [["Al", 0.2329, 0.3849, 0.2428], ["O", 0.0892, 0.3075, 0.7207], ["O", 0.154, 0.1205, 0.8933], ["Al", 0.7855, 0.6353, 0.7388], ["O", 0.2635, 0.9836, 0.6894], ["O", 0.9653, 0.4193, 0.4448], ["O", 0.5838, 0.1002, 0.0261], ["Ta", 0.0706, 0.2685, 0.8876], ["O", 0.7435, 0.1583, 0.6186], ["O", 0.7457, 0.0424, 0.1476], ["O", 0.9684, 0.1963, 0.5121], ["O", 0.6506, 0.8191, 0.4512], ["O", 0.0231, 0.3944, 0.9955], ["O", 0.5205, 0.2012, 0.7037], ["Ta", 0.6009, 0.1207, 0.5312], ["Al", 0.5186, 0.3609, 0.7025], ["Ta", 0.2783, 0.9532, 0.4994], ["O", 0.3093, 0.2765, 0.3291], ["Al", 0.7602, 0.848, 0.8274], ["Ta", 0.3325, 0.2414, 0.4865], ["O", 0.5502, 0.6432, 0.5484], ["Al", 0.7095, 0.0132, 0.9843], ["Ta", 0.8416, 0.1105, 0.7389], ["O", 0.6206, 0.4198, 0.6011], ["O", 0.4473, 0.0505, 0.8427], ["O", 0.8084, 0.3162, 0.024], ["O", 0.5072, 0.254, 0.4535], ["Ta", 0.0482, 0.7534, 0.8443], ["O", 0.8213, 0.7869, 0.2081], ["O", 0.4016, 0.8431, 0.5248], ["O", 0.8324, 0.9516, 0.7364], ["O", 0.5189, 0.9137, 0.1919], ["Al", 0.4785, 0.8998, 0.8751], ["Al", 0.7571, 0.5156, 0.2362], ["O", 0.9933, 0.7345, 0.0292], ["Ta", 0.9453, 0.3171, 0.1362], ["O", 0.0783, 0.7784, 0.689], ["O", 0.2178, 0.3729, 0.8809], ["O", 0.0168, 0.1811, 0.0466], ["Ta", 0.887, 0.2764, 0.4004], ["Al", 0.0827, 0.0298, 0.0254], ["O", 0.7258, 0.2473, 0.4243], ["Al", 0.3835, 0.096, 0.7083], ["Ta", 0.5789, 0.0643, 0.2008], ["Ta", 0.1153, 0.4934, 0.4773], ["Ta", 0.7938, 0.8052, 0.3777], ["O", 0.0287, 0.0794, 0.6904], ["Al", 0.0393, 0.7772, 0.5394], ["O", 0.3855, 0.3737, 0.5872], ["O", 0.8776, 0.7363, 0.8146], ["Ta", 0.0302, 0.5682, 0.036], ["Ta", 0.5483, 0.8076, 0.6045], ["Al", 0.5504, 0.1761, 0.8839], ["O", 0.0684, 0.9225, 0.8917], ["Ta", 0.7082, 0.4265, 0.9613], ["O", 0.6327, 0.4588, 0.3497], ["O", 0.9194, 0.2316, 0.8321], ["O", 0.4414, 0.2676, 0.9696], ["O", 0.683, 0.7526, 0.7188], ["O", 0.1789, 0.3256, 0.5279], ["O", 0.3209, 0.3663, 0.117], ["O", 0.4145, 0.0869, 0.5439], ["O", 0.9274, 0.1805, 0.2624], ["O", 0.1857, 0.5195, 0.6341], ["O", 0.6292, 0.8997, 0.9026], ["O", 0.8252, 0.9054, 0.9684], ["O", 0.2041, 0.115, 0.4939], ["O", 0.3953, 0.556, 0.9884], ["O", 0.6121, 0.3408, 0.8549], ["O", 0.7679, 0.5333, 0.8553], ["Ta", 0.669, 0.5433, 0.5027], ["O", 0.2089, 0.7264, 0.9028], ["O", 0.5569, 0.2516, 0.2104], ["O", 0.8414, 0.9657, 0.3584], ["O", 0.7193, 0.1159, 0.8587], ["O", 0.2775, 0.2096, 0.6861], ["O", 0.6672, 0.5016, 0.1024], ["O", 0.0372, 0.5825, 0.8704], ["O", 0.8936, 0.7894, 0.5047], ["O", 0.4017, 0.4228, 0.7917], ["O", 0.3058, 0.7607, 0.1791], ["O", 0.0732, 0.6466, 0.4701], ["O", 0.3079, 0.9572, 0.333], ["O", 0.2138, 0.9845, 0.0924], ["O", 0.4634, 0.8199, 0.7447], ["O", 0.7674, 0.619, 0.3588], ["Al", 0.6022, 0.3104, 0.3448], ["Al", 0.1005, 0.1915, 0.5974], ["O", 0.8267, 0.3708, 0.257], ["O", 0.083, 0.3552, 0.2166], ["O", 0.2176, 0.4936, 0.3521], ["O", 0.1377, 0.8804, 0.487], ["Al", 0.3589, 0.4039, 0.9527], ["O", 0.7986, 0.573, 0.6003], ["Al", 0.422, 0.2463, 0.1232], ["Al", 0.8963, 0.8395, 0.088], ["Ta", 0.3113, 0.6903, 0.0252], ["Al", 0.8802, 0.0341, 0.2306], ["O", 0.3998, 0.8366, 0.9948], ["O", 0.1805, 0.5807, 0.0944], ["O", 0.9795, 0.9657, 0.1322], ["O", 0.9034, 0.5227, 0.1353], ["Al", 0.1365, 0.0106, 0.777], ["O", 0.4056, 0.0986, 0.1672], ["O", 0.6038, 0.0647, 0.3699], ["Ta", 0.2527, 0.3847, 0.7045], ["Ta", 0.3416, 0.9264, 0.1741], ["O", 0.5985, 0.9748, 0.6048]]}, "structure_after_r2scan": {"lattice_angstrom": [[11.605, -0.149, -0.061], [-0.149, 11.677, -0.137], [-0.061, -0.137, 10.888]], "sites_fractional": [["Al", 0.2323, 0.3828, 0.2515], ["O", 0.1043, 0.2986, 0.7144], ["O", 0.1477, 0.1203, 0.8946], ["Al", 0.7781, 0.6382, 0.7408], ["O", 0.2607, 0.9803, 0.6885], ["O", 0.9722, 0.4156, 0.4684], ["O", 0.6034, 0.1164, 0.0117], ["Ta", 0.0728, 0.2695, 0.8878], ["O", 0.735, 0.1455, 0.6261], ["O", 0.7447, 0.0435, 0.1488], ["O", 0.9564, 0.1928, 0.5277], ["O", 0.6529, 0.8156, 0.4586], ["O", 0.0284, 0.3977, 0.0011], ["O", 0.5154, 0.1975, 0.7117], ["Ta", 0.5949, 0.11, 0.5414], ["Al", 0.518, 0.356, 0.7024], ["Ta", 0.278, 0.947, 0.4928], ["O", 0.3183, 0.2658, 0.312], ["Al", 0.7582, 0.8538, 0.8142], ["Ta", 0.3341, 0.2299, 0.4831], ["O", 0.5366, 0.6405, 0.5412], ["Al", 0.7203, 0.0168, 0.9801], ["Ta", 0.8621, 0.0999, 0.7231], ["O", 0.6118, 0.4262, 0.6025], ["O", 0.4355, 0.0516, 0.8515], ["O", 0.8184, 0.3204, 0.0223], ["O", 0.5065, 0.2419, 0.4603], ["Ta", 0.0423, 0.7556, 0.8415], ["O", 0.82, 0.7873, 0.2063], ["O", 0.3954, 0.8388, 0.5172], ["O", 0.8321, 0.9455, 0.7101], ["O", 0.5204, 0.9285, 0.1808], ["Al", 0.4794, 0.9064, 0.8737], ["Al", 0.7609, 0.5129, 0.2372], ["O", 0.993, 0.7377, 0.0323], ["Ta", 0.9489, 0.317, 0.1402], ["O", 0.0811, 0.7847, 0.683], ["O", 0.2209, 0.3724, 0.8849], ["O", 0.0185, 0.1854, 0.0522], ["Ta", 0.8848, 0.2834, 0.4137], ["Al", 0.0791, 0.0349, 0.0284], ["O", 0.7288, 0.2637, 0.438], ["Al", 0.3765, 0.091, 0.7099], ["Ta", 0.5808, 0.0757, 0.1931], ["Ta", 0.1234, 0.4895, 0.4827], ["Ta", 0.7932, 0.807, 0.3782], ["O", 0.0372, 0.071, 0.6829], ["Al", 0.0471, 0.7704, 0.5265], ["O", 0.3878, 0.365, 0.5832], ["O", 0.8765, 0.741, 0.805], ["Ta", 0.0237, 0.573, 0.0357], ["Ta", 0.5381, 0.8005, 0.5998], ["Al", 0.5247, 0.1854, 0.8937], ["O", 0.0636, 0.9228, 0.8927], ["Ta", 0.7141, 0.4211, 0.9582], ["O", 0.6335, 0.4527, 0.3479], ["O", 0.933, 0.2434, 0.8138], ["O", 0.4322, 0.2724, 0.9841], ["O", 0.6757, 0.7486, 0.7207], ["O", 0.1848, 0.3157, 0.5151], ["O", 0.3186, 0.3778, 0.1235], ["O", 0.4092, 0.0794, 0.5433], ["O", 0.9188, 0.1847, 0.269], ["O", 0.1949, 0.5106, 0.6413], ["O", 0.6293, 0.9217, 0.8839], ["O", 0.8151, 0.8929, 0.9671], ["O", 0.2031, 0.1085, 0.4859], ["O", 0.3839, 0.563, 0.9919], ["O", 0.6096, 0.3323, 0.8595], ["O", 0.7645, 0.5341, 0.8552], ["Ta", 0.6589, 0.5477, 0.4998], ["O", 0.2015, 0.7305, 0.9004], ["O", 0.5526, 0.2512, 0.2187], ["O", 0.8401, 0.9648, 0.3667], ["O", 0.7929, 0.1017, 0.8741], ["O", 0.2843, 0.2057, 0.6825], ["O", 0.6678, 0.4899, 0.1028], ["O", 0.0267, 0.5877, 0.8639], ["O", 0.9036, 0.7794, 0.494], ["O", 0.4068, 0.4158, 0.798], ["O", 0.3003, 0.7737, 0.1809], ["O", 0.0806, 0.6364, 0.47], ["O", 0.3203, 0.968, 0.3277], ["O", 0.209, 0.9902, 0.0941], ["O", 0.4588, 0.8149, 0.7468], ["O", 0.7541, 0.6222, 0.3561], ["Al", 0.6028, 0.3088, 0.3599], ["Al", 0.1021, 0.186, 0.588], ["O", 0.8382, 0.3775, 0.2653], ["O", 0.0827, 0.3584, 0.2328], ["O", 0.235, 0.4904, 0.3632], ["O", 0.1419, 0.8703, 0.4659], ["Al", 0.3587, 0.4085, 0.9628], ["O", 0.7898, 0.5758, 0.5966], ["Al", 0.4076, 0.2533, 0.1477], ["Al", 0.8966, 0.8409, 0.0859], ["Ta", 0.3025, 0.6937, 0.0259], ["Al", 0.8752, 0.0382, 0.2373], ["O", 0.3939, 0.8443, 0.9923], ["O", 0.1727, 0.5924, 0.0955], ["O", 0.9721, 0.9725, 0.1328], ["O", 0.8984, 0.5334, 0.1371], ["Al", 0.1365, 0.0057, 0.7776], ["O", 0.4112, 0.1006, 0.1492], ["O", 0.6133, 0.0704, 0.3701], ["Ta", 0.26, 0.3764, 0.7048], ["Ta", 0.344, 0.9339, 0.1586], ["O", 0.5834, 0.9679, 0.6099]]}, "run_times": ["r²SCAN and HSE06 on the channel's crystal in our DFT code (8 atoms): 44 s on 16 vCPUs (Intel Xeon).", "melt, quench and vibrations of the glass with PET-MAD, 6 runs (108 atoms): 1,697 to 1,790 s each on 4 vCPUs (AMD EPYC).", "r²SCAN relaxation of the glass in our DFT code, 6 runs (108 atoms): 125 to 575 s each on 16 vCPUs (AMD EPYC).", "levels of the glass in our DFT code, once with HSE06 and twice with dielectric-dependent PBE0, 6 runs (108 atoms): 189 to 618 s each on 16 vCPUs (AMD EPYC, Intel Xeon).", "melt and quench of the insulator on the channel with PET-MAD, 10 runs (236 atoms): 1,163 to 2,434 s each on 16 vCPUs (AMD EPYC).", "r²SCAN relaxation of the stack in our DFT code, 10 runs (236 atoms): 237 to 800 s each on 16 vCPUs (AMD EPYC, Intel Xeon)."]}